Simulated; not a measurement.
{"formula": "CsPuS2", "space_group": "R-3m", "property": "magnetic ground state among collinear orders", "method": {"name": "r²SCAN+rVV10", "program": "dft", "known_error": "On compounds of Ce, Yb and the actinides in our tests, it told rightly whether a magnet has a net moment or is an antiferromagnet in 29 of 41, and gave moments to 30 of 43 that have no magnetic order."}, "notes": ["The moments are spins alone, and a site's is that within a sphere whose radius is about 0.4 of its atom's shortest bond.", "The values with spin–orbit coupling rest on a further run, with no atom moved and the spins started along c. All the others leave it out. A small change in an actinide's spin doesn't show that the coupling matters little.", "A partly filled 5f shell has several states in r²SCAN, and a calculation can end in one that is up to 0.1 eV per atom above the lowest, with another gap and another ranking of the magnetic orders.", "The moments on plutonium are the spins alone, without the orbital moment, which opposes the spin and is usually as large or larger. The real moments on plutonium, and their order, may be quite different, or they may vanish. With five 5f electrons plutonium's real moment is about 1 μB at most, and with six it is zero, so a larger spin here doesn't mean a larger real moment.", "r²SCAN puts the filled 5f levels of plutonium too high and the empty ones too low, so the real gap may be much wider than r²SCAN's."], "caution": "Some of these results are doubtful; see the notes after them.", "values": {"magnetic_order": "ferromagnetic", "kind_of_order_is_decided_in_this_method": false, "net_moment_μB_per_formula_unit": 5.0, "magnetisation_T": 0.48, "site_moments_μB": {"Pu": 4.75, "S": -0.06}, "with_spin_orbit": {"sizes_of_spin_moments_μB": {"Pu": 4.57}, "net_spin_moment_μB_per_formula_unit": 4.85}, "without_it_on_the_same_k_points": {"sizes_of_spin_moments_μB": {"Pu": 4.75}, "net_spin_moment_μB_per_formula_unit": 5.0}, "list_of_orders_from_another_structure_or_filling": [{"order": "spins opposed in 2/3 of the Pu–Pu pairs at 4.18 Å, 1/3 at 7.24 Å and 1/3 at 8.31 Å", "energy_meV_per_magnetic_atom": -111}, {"order": "spins opposed in 2/3 of the Pu–Pu pairs at 4.18 Å, 2/3 at 7.24 Å and 1/3 at 8.31 Å", "energy_meV_per_magnetic_atom": -104}, {"order": "spins opposed in 2/3 of the Pu–Pu pairs at 4.18 Å, 2/3 at 7.24 Å and 2/3 at 8.31 Å", "energy_meV_per_magnetic_atom": -104}, {"order": "parallel spins", "energy_meV_per_magnetic_atom": 0}]}, "structure": {"cell": {"a": 4.18, "c": 23.95}, "sites": [["Cs", "3a", 0, 0, 0], ["Pu", "3b", 0, 0, 0.5], ["S", "6c", 0, 0, 0.228]], "relaxed_in": "r²SCAN+rVV10", "starting_structure": "a calculated one from the Alexandria database"}, "ground_state": {"method": "r²SCAN+rVV10", "program": "dft", "energy_above_hull_meV_per_atom": 0}, "notes_on_the_results": {"notes": ["Opposed spins lay about as low or lower in the rougher runs, and that order may not have been relaxed in the structure by which parallel spins then gained, so the kind of order isn't decided.", "By their coarse meshes of k-points, the list's energies can be several meV off.", "This is the lowest state found from five collinear starts. The list's distances and energies, per Pu, are from rougher runs with fewer k-points, on the structure to which parallel spins first relaxed. With the two compared states relaxed and with the full k-points, the best other state lies 7.1 meV per Pu higher. The gap depends on the magnetic order: on the k-points of the final runs in r²SCAN+rVV10, an order with opposed spins at +7.1 meV per Pu has a gap about 0.5 eV wider than the given order's. The list leaves out further states, from +75 up. In the list, the state at 0 is a metal.", "Parallel spins gain 195 meV per Pu by a distortion that changes the crystal's symmetry, to which an opposed order led, and the comparison allows for that. Much of that gain may come from another filling of the f orbitals, and not from the atoms' moves.", "A distortion to a lower symmetry strains the crystal by up to 0.7%, which is averaged out in the structure that is given.", "The list is from before parallel spins gained 195 meV per Pu, so its differences hold much of that gain, and aren't couplings of the spins."]}}